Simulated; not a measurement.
{"material": "WC", "structure_type": "WC type", "space_group": "P-6m2 (187)", "method": "Plane-wave PAW DFT, on a perfect, fully ordered crystal. r²SCAN, PBEsol and RPBE each relaxed it at 0 K within its space group, and searched its primitive cell for a lower electronic or magnetic state. Each keeps its own lattice. The main method is r²SCAN, whose lattice and moments any further method takes, with no such search. Spin–orbit coupling is left out unless it's named. The linearised Boltzmann equation was solved with harmonic phonons and their couplings from density-functional perturbation theory. It leaves out thermal expansion, anharmonicity, defects, and scattering by other electrons or by spins. A mean resistivity is that of the mean conductivity. A mean free path is the Fermi surface's ρλ over the resistivity, unless it's weighted by the current.", "lab_check": "This method missed its lab check. At room temperature the main method differed from the measured phonon-limited resistivities of 10 compounds by a factor of 1.6 on average (7 too low). Studies of one compound can differ by 70%. It differed from 16 less certain values, most of which include defects' resistance, by a factor of 1.9 on average (15 too low).", "conventional_cell_by_method": {"r²SCAN": {"a_A": 2.9127, "c_A": 2.8357}, "PBEsol": {"a_A": 2.8992, "c_A": 2.8272}, "RPBE": {"a_A": 2.9339, "c_A": 2.8571}}, "primitive_cell_in_r²SCAN": {"vectors_A": [[2.9127, 0.0, 0.0], [-1.4563, 2.5224, 0.0], [0.0, 0.0, 2.8357]], "fractional_sites": [["W", 0.0, 0.0, 0.0], ["C", 0.3333, 0.6667, 0.5]]}, "by_method": {"r²SCAN": {"resistivity_uohm_cm": {"295 K": {"along a": 12.7, "along c": 12.5, "mean": 12.6}, "373 K": {"along a": 18.4, "along c": 18.2, "mean": 18.3}, "673 K": {"along a": 39.0, "along c": 38.6, "mean": 38.9}}, "at_295_K": {"mean_free_path_nm": {"along a": 21.0, "along c": 25.1}, "current_weighted_mean_free_path_nm": {"along a": 24.1, "along c": 27.8}}, "on_the_0_K_Fermi_surface": {"electron_phonon_coupling": 0.157, "transport_coupling": {"along a": 0.167, "along c": 0.158}, "log_mean_phonon_meV": 42.7, "squared_plasma_energy_eV2": {"along a": 9.93, "along c": 9.53}}}, "PBEsol": {"resistivity_uohm_cm": {"295 K": {"along a": 10.7, "along c": 10.9, "mean": 10.8}, "373 K": {"along a": 15.5, "along c": 15.9, "mean": 15.6}, "673 K": {"along a": 33.1, "along c": 33.9, "mean": 33.4}}, "at_295_K": {"mean_free_path_nm": {"along a": 21.9, "along c": 25.4}, "current_weighted_mean_free_path_nm": {"along a": 24.7, "along c": 27.8}}, "on_the_0_K_Fermi_surface": {"electron_phonon_coupling": 0.152, "transport_coupling": {"along a": 0.158, "along c": 0.152}, "log_mean_phonon_meV": 42.0, "squared_plasma_energy_eV2": {"along a": 11.3, "along c": 10.5}}}, "RPBE": {"resistivity_uohm_cm": {"295 K": {"along a": 13.2, "along c": 12.8, "mean": 13.1}, "373 K": {"along a": 18.9, "along c": 18.5, "mean": 18.8}, "673 K": {"along a": 39.7, "along c": 38.8, "mean": 39.4}}, "at_295_K": {"mean_free_path_nm": {"along a": 19.7, "along c": 23.4}, "current_weighted_mean_free_path_nm": {"along a": 22.3, "along c": 25.8}}, "on_the_0_K_Fermi_surface": {"electron_phonon_coupling": 0.155, "transport_coupling": {"along a": 0.164, "along c": 0.156}, "log_mean_phonon_meV": 41.0, "squared_plasma_energy_eV2": {"along a": 9.68, "along c": 9.35}}}, "r²SCAN with spin–orbit coupling": {"resistivity_uohm_cm": {"295 K": {"along a": 15.7, "along c": 14.2, "mean": 15.2}, "373 K": {"along a": 22.7, "along c": 20.7, "mean": 22.0}, "673 K": {"along a": 47.5, "along c": 43.3, "mean": 46.0}}, "at_295_K": {"mean_free_path_nm": {"along a": 19.3, "along c": 24.1}, "current_weighted_mean_free_path_nm": {"along a": 22.6, "along c": 27.6}}, "on_the_0_K_Fermi_surface": {"electron_phonon_coupling": 0.157, "transport_coupling": {"along a": 0.167, "along c": 0.16}, "log_mean_phonon_meV": 43.0, "squared_plasma_energy_eV2": {"along a": 7.87, "along c": 8.28}}}}, "mean_resistivity_at_295_K": {"range_across_methods_as_percent_of_their_mean": 34.0, "over_copper's_in_the_same_functional": {"r²SCAN": 7.61, "PBEsol": 6.65, "RPBE": 7.0, "r²SCAN with spin–orbit coupling": 9.16}}, "convergence_in_r²SCAN_at_295_K": {"meshes": {"electrons": [25, 25, 20], "phonons": [5, 5, 5], "scattering": [24, 24, 20]}, "compared_with": {"electrons": [35, 35, 28], "phonons": [7, 7, 7], "scattering": [34, 34, 28]}, "largest_change_of_the_resistivity_along_an_axis_percent": 0.2}, "run_times": ["r²SCAN relaxation of the crystal, with a search for lower electronic states, in the DFT code (2 atoms): 28 s on 16 vCPUs (AMD EPYC).", "PBEsol relaxation of the crystal, with a search for lower electronic states, in the DFT code (2 atoms): 15 s on 32 vCPUs (AMD EPYC).", "RPBE relaxation of the crystal, with a search for lower electronic states, in the DFT code (2 atoms): 16 s on 32 vCPUs (AMD EPYC).", "r²SCAN phonons and phonon-limited resistivity, in the DFT code, 3 runs (2 atoms): 182 to 1,727 s each on 32 vCPUs (AMD EPYC, Intel Xeon).", "PBEsol phonons and phonon-limited resistivity, in the DFT code, 2 runs (2 atoms): 133 to 149 s each on 32 vCPUs (AMD EPYC).", "RPBE phonons and phonon-limited resistivity, in the DFT code, 2 runs (2 atoms): 149 to 256 s each on 32 vCPUs (AMD EPYC).", "r²SCAN with spin–orbit coupling phonons and phonon-limited resistivity, in the DFT code, 2 runs (2 atoms): 678 to 944 s each on 32 vCPUs (AMD EPYC)."]}